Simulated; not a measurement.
{"series": "A molecule breaks one of a surface atom's bonds (the proton's relay: none; the surface: Si(100)-(2×1), with one Br on each dimer atom; the site: 1; the bond: to *Si (a back bond); the atom's end groups: Br₃; the atom's bonds to the solid: 1; the earlier steps: 2 × Br₂)", "what_changes": "the etchant", "about": "These values are gathered from the members' own records, and the series may have further members that aren't given here. A pair of members is compared in the methods that have both. The methods disagree on it if two put it in opposite orders, each by more than any stated margin, and it's otherwise too close to tell if one is within that margin. Signs are counted likewise. A percentage is null where the mean size is within the margin. Agreement between methods doesn't show that they're right.", "quantities": [{"quantity": "the reaction energy, in eV", "methods_and_checks": [{"for": ["Cl₂"], "about": "Plane-wave PAW DFT on slabs in VASP 6.6.1, with no zero-point terms. A learned potential proposed the structures, r²SCAN+rVV10 converged them, and any other method is a single point on those. Where 17 saddles from the same search were set against experiments, mostly for small molecules on silicon and metals, r²SCAN+rVV10's energy from the gas was off by 0.38 eV on average (70% of their mean size), and too low in 16. Against seven measured activation energies of eliminations from silanes, halodisilanes and germanes in the gas, r²SCAN+rVV10 with zero-point terms was off by 0.18 eV on average (8%), and missed our mark on the changes between like reactions (0.28 eV off, or about 100% of their mean size). On those molecules ωB97M-V (7%) and CCSD(T) (5%) met our marks. The highest step of one atom's removal didn't predict the measured activation energies of eight whole etches of Si and SiO₂, and missed our mark. Three of those, all by halogens or their atoms, had a stage for which no path to a stable product was found, and the other five were off by 0.8 eV on average (about 80%). These checks, and any counts of repeated searches, are from calculations in our DFT code, another code. The quickest 26 of 28 steps that were searched afresh in both codes had the same sort of outcome, though in one a search found only a part of the path. Their r²SCAN+rVV10 barriers and other energies differed by a mean 0.018 eV (under 2%), and by at most 0.05 eV but for two reaction energies (0.13 and 0.28 eV), whose searches probably found different products. The other 2 weren't compared. RPBE has no dispersion term, so can put a state that dispersion binds, as it does a large adsorbed molecule, far too high. The methods' agreement is therefore also counted without it."}, {"for": ["HF", "H₂O"], "about": "Plane-wave PAW DFT on slabs in VASP 6.6.1, with no zero-point terms. A learned potential proposed the structures, r²SCAN+rVV10 converged them, and any other method is a single point on those. Where 17 saddles from the same search were set against experiments, mostly for small molecules on silicon and metals, r²SCAN+rVV10's energy from the gas was off by 0.38 eV on average (70% of their mean size), and too low in 16. Against seven measured activation energies of eliminations from silanes, halodisilanes and germanes in the gas, r²SCAN+rVV10 with zero-point terms was off by 0.18 eV on average (8%), and missed our mark on the changes between like reactions (0.28 eV off, or about 100% of their mean size). On those molecules ωB97M-V (7%) and CCSD(T) (5%) met our marks. The highest step of one atom's removal didn't predict the measured activation energies of eight whole etches of Si and SiO₂, and missed our mark. Three of those, all by halogens or their atoms, had a stage for which no path to a stable product was found, and the other five were off by 0.8 eV on average (about 80%). These checks, and any counts of repeated searches, are from calculations in our DFT code, another code. The quickest 26 of 28 steps that were searched afresh in both codes had the same sort of outcome, though in one a search found only a part of the path. Their r²SCAN+rVV10 barriers and other energies differed by a mean 0.018 eV (under 2%), and by at most 0.05 eV but for two reaction energies (0.13 and 0.28 eV), whose searches probably found different products. The other 2 weren't compared. RPBE has no dispersion term, so can put a state that dispersion binds, as it does a large adsorbed molecule, far too high. The methods' agreement is therefore also counted without it. A value “on a cluster” is a hybrid's on the slab, corrected to the named method on a cluster that is cut from it, and so isn't independent of that hybrid's."}], "members": [{"member": "Cl₂", "note": "Its own record lists a doubt. Earlier steps left its group in a pit, and the value includes the relief of any strain there. Its layer is crowded, and the value includes that strain or its relief.", "r²SCAN+rVV10": -5.45, "HSE06-D3(BJ)": -4.8, "rev-vdW-DF2": -4.8, "RPBE": -6.46}, {"member": "HF", "note": "Its own record lists a doubt. Earlier steps left its group in a pit, and the value includes the relief of any strain there. Its layer is crowded, and the value includes that strain or its relief.", "r²SCAN+rVV10": -4.55, "HSE06-D3(BJ)": -3.8, "rev-vdW-DF2": -3.9, "RPBE": -6.09, "ωB97M-V on a cluster": -4.17}, {"member": "H₂O", "note": "Its own record lists a doubt. One of its states has no gap, and so no true spin state. Earlier steps left its group in a pit, and the value includes the relief of any strain there. Its layer is crowded, and the value includes that strain or its relief.", "r²SCAN+rVV10": -4.19, "HSE06-D3(BJ)": -3.48, "rev-vdW-DF2": -3.57, "RPBE": -5.71, "ωB97M-V on a cluster": -3.82}], "agreement": {"margin": 0.03, "all methods but RPBE and ωB97M-V on a cluster": {"on_each_member's_sign": {"agree": 3, "disagree": 0}, "on_each_pair's_order": {"agree": 3, "disagree": 0}}, "all methods": {"on_each_member's_sign": {"agree": 3, "disagree": 0}, "on_each_pair's_order": {"agree": 3, "disagree": 0}}, "HSE06-D3(BJ) against r²SCAN+rVV10": {"on_each_member's_sign": {"agree": 3, "disagree": 0}, "on_each_pair's_order": {"agree": 3, "disagree": 0}, "mean_difference": 0.703, "mean_absolute_difference_as_percent_of_the_mean_size": 14.9, "mean_absolute_difference_in_changes_between_members_as_percent_of_their_mean_size": 7.9}, "rev-vdW-DF2 against r²SCAN+rVV10": {"on_each_member's_sign": {"agree": 3, "disagree": 0}, "on_each_pair's_order": {"agree": 3, "disagree": 0}, "mean_difference": 0.64, "mean_absolute_difference_as_percent_of_the_mean_size": 13.5, "mean_absolute_difference_in_changes_between_members_as_percent_of_their_mean_size": 2.4}, "RPBE against r²SCAN+rVV10": {"on_each_member's_sign": {"agree": 3, "disagree": 0}, "on_each_pair's_order": {"agree": 3, "disagree": 0}, "mean_difference": -1.36, "mean_absolute_difference_as_percent_of_the_mean_size": 28.7, "mean_absolute_difference_in_changes_between_members_as_percent_of_their_mean_size": 42.1}, "ωB97M-V on a cluster against r²SCAN+rVV10": {"on_each_member's_sign": {"agree": 2, "disagree": 0}, "on_each_pair's_order": {"agree": 1, "disagree": 0}, "mean_difference": 0.375, "mean_absolute_difference_as_percent_of_the_mean_size": 8.6, "mean_absolute_difference_in_changes_between_members_as_percent_of_their_mean_size": 2.8}}}, {"quantity": "the adsorption energy, in eV", "methods_and_checks": ["Plane-wave PAW DFT on slabs in VASP 6.6.1, with no zero-point terms. A learned potential proposed the structures, r²SCAN+rVV10 converged them, and any other method is a single point on those. Where 17 saddles from the same search were set against experiments, mostly for small molecules on silicon and metals, r²SCAN+rVV10's energy from the gas was off by 0.38 eV on average (70% of their mean size), and too low in 16. Against seven measured activation energies of eliminations from silanes, halodisilanes and germanes in the gas, r²SCAN+rVV10 with zero-point terms was off by 0.18 eV on average (8%), and missed our mark on the changes between like reactions (0.28 eV off, or about 100% of their mean size). On those molecules ωB97M-V (7%) and CCSD(T) (5%) met our marks. The highest step of one atom's removal didn't predict the measured activation energies of eight whole etches of Si and SiO₂, and missed our mark. Three of those, all by halogens or their atoms, had a stage for which no path to a stable product was found, and the other five were off by 0.8 eV on average (about 80%). These checks, and any counts of repeated searches, are from calculations in our DFT code, another code. The quickest 26 of 28 steps that were searched afresh in both codes had the same sort of outcome, though in one a search found only a part of the path. Their r²SCAN+rVV10 barriers and other energies differed by a mean 0.018 eV (under 2%), and by at most 0.05 eV but for two reaction energies (0.13 and 0.28 eV), whose searches probably found different products. The other 2 weren't compared. RPBE has no dispersion term, so can put a state that dispersion binds, as it does a large adsorbed molecule, far too high. The methods' agreement is therefore also counted without it. A value “on a cluster” is a hybrid's on the slab, corrected to the named method on a cluster that is cut from it, and so isn't independent of that hybrid's."], "members": [{"member": "HF", "note": "Its own record lists a doubt. Earlier steps left its group in a pit, and the value includes the relief of any strain there. Its layer is crowded, and the value includes that strain or its relief.", "r²SCAN+rVV10": -0.31, "HSE06-D3(BJ)": -0.26, "rev-vdW-DF2": -0.28, "RPBE": -0.08, "ωB97M-V on a cluster": -0.24}, {"member": "H₂O", "note": "Its own record lists a doubt. One of its states has no gap, and so no true spin state. Earlier steps left its group in a pit, and the value includes the relief of any strain there. Its layer is crowded, and the value includes that strain or its relief.", "r²SCAN+rVV10": -0.18, "HSE06-D3(BJ)": -0.17, "rev-vdW-DF2": -0.16, "RPBE": 0.02, "ωB97M-V on a cluster": -0.15}], "agreement": {"margin": 0.03, "all methods but RPBE and ωB97M-V on a cluster": {"on_each_member's_sign": {"agree": 2, "disagree": 0}, "on_each_pair's_order": {"agree": 1, "disagree": 0}}, "all methods": {"on_each_member's_sign": {"agree": 1, "disagree": 0, "too_close_to_tell": 1}, "on_each_pair's_order": {"agree": 1, "disagree": 0}}, "HSE06-D3(BJ) against r²SCAN+rVV10": {"on_each_member's_sign": {"agree": 2, "disagree": 0}, "on_each_pair's_order": {"agree": 1, "disagree": 0}, "mean_difference": 0.03, "mean_absolute_difference_as_percent_of_the_mean_size": 12.2, "mean_absolute_difference_in_changes_between_members_as_percent_of_their_mean_size": 30.8}, "rev-vdW-DF2 against r²SCAN+rVV10": {"on_each_member's_sign": {"agree": 2, "disagree": 0}, "on_each_pair's_order": {"agree": 1, "disagree": 0}, "mean_difference": 0.025, "mean_absolute_difference_as_percent_of_the_mean_size": 10.2, "mean_absolute_difference_in_changes_between_members_as_percent_of_their_mean_size": 7.7}, "RPBE against r²SCAN+rVV10": {"on_each_member's_sign": {"agree": 1, "disagree": 0, "too_close_to_tell": 1}, "on_each_pair's_order": {"agree": 1, "disagree": 0}, "mean_difference": 0.215, "mean_absolute_difference_as_percent_of_the_mean_size": 87.8, "mean_absolute_difference_in_changes_between_members_as_percent_of_their_mean_size": 23.1}, "ωB97M-V on a cluster against r²SCAN+rVV10": {"on_each_member's_sign": {"agree": 2, "disagree": 0}, "on_each_pair's_order": {"agree": 1, "disagree": 0}, "mean_difference": 0.05, "mean_absolute_difference_as_percent_of_the_mean_size": 20.4, "mean_absolute_difference_in_changes_between_members_as_percent_of_their_mean_size": 30.8}}}]}